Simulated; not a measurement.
{"formula": "C4H10N4Na2O7", "space_group": "P-1", "property": "orbital make-up of the electronic states", "method": {"name": "r²SCAN+rVV10, with Löwdin's projections of the states", "program": "our DFT code", "known_error": "In our tests on 61 crystals, our DFT code and VASP agreed within 0.05 eV on a centre and 1 point on a share nine times in ten, but another choice of orbitals often changes a share by 10 to 60% of itself, and typically moves a centre by 0.1 eV, or by 0.3 for an early metal's d and 0.7 for a metal's p."}, "notes": ["Our DFT code projects the states on free atoms' orbitals, made orthogonal by Löwdin's method, and our own script averages over energy, so counts and shares are approximate.", "A shell's centre is the mean energy of the middle 80% of its filled states, over all its element's atoms, and its marks are the means around their 10% and 90% points. Its count includes its share of the bonds, so a formally empty shell has one too.", "What a shell has below the lowest energy that is counted, as in the 2s bands of N, O and F, is left out, so its count can be short.", "Energies are from the valence-band top, and states are counted down to −12 eV. A shell may have gaps between its marks, so its centre is a mean and needn't be a level. Weight in a distant band can pull a mark far out, and the centre too.", "The shares of the highest filled and the lowest empty state are means over any states that are degenerate with them. Those within 0.3 eV can differ, since a flatter band nearby can outweigh that state.", "The rest of the states lies in shells that aren't named, such as most elements' outer s, or in no orbital, as between the atoms. Most metals' empty p shells aren't projected on, so their neighbours' counts and shares take in part of that weight.", "The remaining notes are on the crystal's structure and ground state.", "The gap in r²SCAN+rVV10 is typically 20 to 30% too narrow, by our tests."], "caution": "The crystal's structure or ground state is in some doubt; see the notes after the results.", "values": {"filled_shells": {"C 2p": {"electrons_per_atom": 2.7, "centre_eV": -5.54, "lower_mark_eV": -9.5, "upper_mark_eV": -3.1}, "O 2p": {"electrons_per_atom": 4.7, "centre_eV": -3.69, "lower_mark_eV": -8.0, "upper_mark_eV": -0.4}, "N 2p": {"electrons_per_atom": 2.6, "centre_eV": -5.57, "lower_mark_eV": -9.3, "upper_mark_eV": -0.4}, "H 1s": {"electrons_per_atom": 0.5, "centre_eV": -5.71, "lower_mark_eV": -8.7, "upper_mark_eV": -3.8}}, "shares_within_0.3_eV_of_the_valence_band_top_percent": {"O 2p": 69, "N 2p": 23, "C 2p": 2, "H 1s": 1, "the rest": 5}, "shares_within_0.3_eV_of_the_conduction_band_bottom_percent": {"N 2p": 34, "O 2p": 30, "C 2p": 26, "H 1s": 4, "the rest": 6}, "shares_of_the_highest_filled_state_percent": {"O 2p": 71, "N 2p": 23, "C 2p": 2, "H 1s": 1, "the rest": 3}, "shares_of_the_lowest_empty_state_percent": {"N 2p": 35, "O 2p": 30, "C 2p": 24, "H 1s": 4, "the rest": 6}}, "structure": {"cell": {"a": 6.521, "b": 8.377, "c": 9.575, "alpha": 93.59, "beta": 103.93, "gamma": 96.55}, "sites": [["Na", "2i", 0.1017, 0.363, 0.4069], ["Na", "2i", 0.2846, 0.0249, 0.596], ["C", "2i", -0.0127, 0.769, 0.0252], ["C", "2i", 0.19, 0.7713, 0.1435], ["C", "2i", 0.39, 0.8139, 0.0846], ["C", "2i", 0.3849, 0.7306, 0.9412], ["O", "2i", 0.02, 0.5402, 0.2244], ["O", "2i", 0.0722, 0.0791, 0.3665], ["O", "2i", 0.2143, 0.2876, 0.6422], ["O", "2i", 0.2371, 0.6356, 0.5532], ["O", "2i", 0.3408, 0.8749, 0.3903], ["O", "2i", 0.3738, 0.4238, 0.2871], ["O", "2i", 0.4692, 0.0811, 0.8514], ["N", "2i", 0.0628, 0.9875, 0.2526], ["N", "2i", 0.1923, 0.6109, 0.1986], ["N", "2i", 0.1993, 0.8857, 0.27], ["N", "2i", 0.3747, 0.5567, 0.2298], ["H", "2i", 0.0253, 0.3341, 0.053], ["H", "2i", -0.0082, 0.878, 0.9693], ["H", "2i", 0.1495, 0.2408, 0.9284], ["H", "2i", 0.1214, 0.3408, 0.692], ["H", "2i", 0.2789, 0.712, 0.4883], ["H", "2i", 0.2774, 0.787, 0.8584], ["H", "2i", 0.3577, 0.3325, 0.6975], ["H", "2i", 0.3714, 0.6137, 0.6167], ["H", "2i", 0.3211, 0.6031, 0.9311], ["H", "2i", 0.458, 0.2531, 0.0797]], "relaxed_in": "r²SCAN+rVV10", "starting_structure": "a measured one from the Crystallography Open Database"}, "ground_state": {"method": "r²SCAN+rVV10", "program": "our DFT code", "energy_above_hull_meV_per_atom": 426, "magnetic_order": "none"}, "notes_on_the_results": {"notes": ["The remaining notes are on the crystal's structure and ground state.", "The crystal's relaxation moved far from the starting structure.", "Its volume ends 6% smaller than in the measured structure from which it began. The calculation leaves out thermal and zero-point expansion."]}, "run_times": {"this_property": ["Our DFT code, r²SCAN+rVV10 single point with density of states (54 atoms, 36 k-points, 378-point k-mesh for the density of states): 92 s on 16 vCPUs (AMD EPYC)."]}}